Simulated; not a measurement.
{"property": "capture of carriers at a defect's level", "host": "wurtzite AlN", "formula": "AlN", "space_group": "P6_3mc", "defect": "Ga on a site of Al next to O on a site of N", "symbol": "Ga_Al–O_N", "level": "(0/-1)", "series": ["Capture at the levels of Ga_Al–O_N in wurtzite AlN", "Capture at the (0/-1) level of Ga_Al in wurtzite AlN, alone and with a neighbouring defect", "Capture at the (0/-1) level of O_N in wurtzite AlN, alone and with a neighbouring defect"], "method": "Every value is calculated by DFT, and not measured, in our plane-wave PAW DFT code. Each is under its method's name: the screened hybrid HSE06; DD-r²SCAN, which is r²SCAN with a share of 1/ε∞ = 0.236 of unscreened exact exchange; the middle-range hybrid HISS; or plain r²SCAN, whose gap is too narrow. The cell has 160 sites, on r²SCAN's lattice, with one mean-value k-point and smooth cutoffs centred on 510 eV (HSE06 and HISS) and 540 eV (DD-r²SCAN and r²SCAN). Each charge's start came from a search of many sites, shapes and spins in r²SCAN and HSE06, on an earlier build. HSE06 relaxed those starts. To find two states that a downhill path joins, one charge's structure is then given the other charge and relaxed. Each method relaxed both states at those spins, and followed each along the line through the minima, with closed shells kept unpolarised. Lower electronic states were searched for at both minima's structures, and not at the other points. The points take a looser SCF tolerance than the default, which moved a test's energy by under 0.2 meV. Where the carrier leaves its orbital on the defect, the difference of the two curves is extended as a straight line. Levels have Kumagai and Oba's correction (Phys. Rev. B 89, 195205), and count from that method's own band edges. The ions beyond the cell are added, as a second vibration that a point charge displaces, to the relaxation energies, Huang–Rhys factors, light, barriers and cross-sections. Cross-sections follow Alkauskas, Yan and Van de Walle (Phys. Rev. B 90, 075202), on each method's anharmonic curves. All take HSE06's electron–phonon coupling with the bands within 26 meV of the edge, uncorrected for the cell's charge, and a point charge's Sommerfeld factor at HSE06's harmonic mean mass. That analysis is by our own code. There is no spin–orbit coupling, dispersion term, vibrational entropy or narrowing of the gap by vibrations.", "lab_check": {"result": "This kind missed most of the marks that were set before it was compared with measurements. Only its levels passed. The figures are HSE06's, mostly for Si, Ge and GaN, and no gate oxide or silicon nitride was checked.", "levels": "Passed in HSE06 and DD-r²SCAN, and missed in the other two. 55 of 57 were found, and missed by 0.13 eV on average (10% of the gap), and by up to 0.67. DD-r²SCAN's missed by 0.13, HISS's by 0.18 and r²SCAN's by 0.28. Differences within a host missed by 0.14 eV, which is 90% of their mean size, though those over 0.2 eV had the right sign in 93% of pairs. The only three in oxides (Ga₂O₃ and ZnO) were all about 0.4 eV too shallow (34 to 71% of their depth). HSE06's gaps of GaN and AlN are 8% too narrow, and the other hybrids' 5 to 16% too wide. Oxides' gaps may be further off.", "relaxation_energies": "Missed. 20 were too large by 0.17 eV on average (53% of the measured mean), as an offset and not a factor, and the other hybrids' were larger still. In GaN about 0.07 eV of that comes from how the measured ones are defined. Changes within a host were good to 28%, and those over 0.1 eV had the right sign in 96% of pairs. Ten phonon energies were 37% too low, largely as they leave out the ions beyond the cell.", "light": "Missed. All 16 energies were too low, by 0.45 eV on average (17%; DD-r²SCAN's missed by 12% and HISS's by 11%) and by up to 1.3 in ZnO, though changes over 0.2 eV within a host all had the right sign. Ten widths in GaN were within 11% on average, but their order was unreliable.", "cross_sections": "Missed badly. 30 of 44 got a value. The 16 that release under three times their relaxation energy were off by a median factor of 10, and by up to 10⁵. The other 14 were off by a median factor of about 6,000, and by up to 10¹⁰ or more, nearly all too low, as were all 7 at attractive centres.", "barriers": "Missed. The cross-sections' own had a value for only 11, which missed by 0.02 eV on average, or as much as their size. Of the 16 classical barriers on the curves, 8 were under 0.1 eV, and the rest were 0.12 to 2.3 eV. So a high barrier or a small cross-section here doesn't show that the real capture is slow."}, "known_error": "A random sample, of 69 levels of 25 defects, was repeated in HSE06 in a cell about twice as large, at one k-point. In gaps over 2 eV the levels moved by 0.3% of the gap on average, the relaxation energies by 1.5% of their mean and the barriers by 5% of theirs. In narrower gaps those were 1.3%, 7% and 27%, the last mostly in a few cases. Cross-sections typically moved under twofold, but at worst by over 10⁵ (in Ge). By the later, fuller set of those repeats, about one in nine distances between the minima, and one in seven Huang–Rhys factors, moved by 10% or more. Searching 26 crossings in all coordinates changed their barriers by about 20% of their mean, and lowered 5 by over 0.1 eV. In a small cell, VASP's HSE06 repeated 172 sums of the two relaxation energies to 0.3% of their mean in the wider gaps, and to 0.5% in the narrower. In one more it ended in another electronic state, and was 55% higher. A barrier that rests on an extended curve is rough. Searching 61 defects again, with three times the random moves, found a lower state at 7 of their 183 stable charges (4%).", "definitions": "Q is the mass-weighted distance along the straight line from the higher charge's minimum (x = 0) to the lower's (x = 1). A charge's relaxation energy is its energy at the other's structure above its own minimum. Its phonon energy is from the cell's curvature along Q about that minimum, and its Huang–Rhys factor counts the phonons in its relaxation. A barrier on the curves is the least classical energy at which the two states meet, with the carrier at its band's edge. Tunnelling or a crossing off the line can make a real activation energy far lower, and a repulsive centre's field adds to it. Marcus's is (released − λ)²/4λ, for the mean relaxation energy λ, where the two are within twofold. A capture is inverted if it releases more than the final charge's relaxation energy. Light's energies are vertical ones, between the level and that band's edge. They're given where they lie in the gap and both charges keep the carrier on the defect, and don't show that it glows. A width is at half height, for a Gaussian. It takes one vibration along the line for all those in the cell, and so is narrower than they would give wherever soft and stiff ones both take part. A cross-section is for direct capture by many phonons alone, into one final structure, and is the coefficient over √(3kT/m), with the density-of-states mass. It leaves out capture through excited or hydrogen-like states, other vibrations, Auger capture and light, so a real one can be far larger. The carrier is taken to be in its band, though many oxides trap holes by themselves. A host's atom between the sites, with an empty site beside it, has sometimes just swung aside by about 1 Å, with its bonds whole. A small v is a vacancy.", "notes_with_values_in_HSE06_unless_they_name_another_method": ["Some of these results are doubtful; see the notes after them."], "band_gap_eV": {"HSE06": 5.59, "DD-r²SCAN": 6.65, "HISS": 6.62, "r²SCAN": 4.91}, "level_above_valence_band_eV": {"HSE06": 4.4, "DD-r²SCAN": 5.02, "HISS": 5.0, "r²SCAN": 3.87}, "distance_between_the_minima_u½Å": {"HSE06": 2.42, "DD-r²SCAN": 2.39, "HISS": 2.4, "r²SCAN": 2.42}, "longest_move_of_an_atom_Å": {"HSE06": 0.37, "DD-r²SCAN": 0.34, "HISS": 0.35, "r²SCAN": 0.35}, "part_of_each_relaxation_energy_from_ions_beyond_the_cell_eV": 0.2, "states": [{"charge": 0, "net_spin_μB": 1, "structure_in_HSE06": "One O lies 0.55 Å from a 4-fold site of N, with 3 Al at 1.81 to 1.83 Å. One Ga lies on a 4-fold site of Al, with 3 N at 1.96 to 1.97 Å and 1 O at 2.52 Å. Those two atoms are 2.52 Å apart.", "relaxation_energy_eV": {"HSE06": 1.3, "DD-r²SCAN": 1.34, "HISS": 1.38, "r²SCAN": 1.27}, "phonon_energy_meV": {"HSE06": 39, "DD-r²SCAN": 41, "HISS": 41, "r²SCAN": 39}, "Huang_Rhys_factor": {"HSE06": 30.0, "DD-r²SCAN": 30.0, "HISS": 30.0, "r²SCAN": 29.0}}, {"charge": -1, "net_spin_μB": 0, "structure_in_HSE06": "One O lies 0.92 Å from a 4-fold site of N, with 3 Al at 1.76 to 1.83 Å. One Ga lies on a 4-fold site of Al, with 3 N at 2.04 to 2.05 Å. Those two atoms are 2.73 Å apart.", "relaxation_energy_eV": {"HSE06": 1.18, "DD-r²SCAN": 1.24, "HISS": 1.29, "r²SCAN": 1.15}, "phonon_energy_meV": {"HSE06": 40, "DD-r²SCAN": 41, "HISS": 42, "r²SCAN": 40}, "Huang_Rhys_factor": {"HSE06": 26.0, "DD-r²SCAN": 27.0, "HISS": 28.0, "r²SCAN": 26.0}}], "electron_capture": {"reaction": "Ga_Al–O_N(0) + e⁻ → Ga_Al–O_N(-1)", "centre": "neutral", "energy_released_eV": {"HSE06": 1.19, "DD-r²SCAN": 1.62, "HISS": 1.61, "r²SCAN": 1.04}, "barrier_on_the_curves_eV": {"HSE06": 0.0, "DD-r²SCAN": 0.04, "HISS": 0.03, "r²SCAN": 0.0}, "Marcus's_barrier_eV": {"HSE06": 0.0, "DD-r²SCAN": 0.02, "HISS": 0.01, "r²SCAN": 0.01}, "emitted_light_eV": {"DD-r²SCAN": 0.38, "HISS": 0.32}, "absorbed_light_that_frees_the_carrier_eV": {"HSE06": 2.49, "DD-r²SCAN": 2.96, "HISS": 3.0, "r²SCAN": 2.3}, "direct_multiphonon_cross_section_at_300_K_cm²": {"HSE06": 1.1e-13, "DD-r²SCAN": 4.5e-14, "HISS": 5.8e-14, "r²SCAN": 9.5e-14}, "its_range_among_the_hybrids_in_decades": 0.4, "in_HSE06": {"coupling_eV_per_u½Å": 0.13, "coupling_taken_at": "Ga_Al–O_N(-1)", "Sommerfeld_factor_at_300_K": 1.0, "coefficient_at_300_K_cm³_per_s": 2.3e-06, "cross_section_cm²": {"150 K": 1.7e-13, "450 K": 7.9e-14}, "its_activation_energy_near_300_K_eV": -0.02}}, "hole_capture": {"reaction": "Ga_Al–O_N(-1) + h⁺ → Ga_Al–O_N(0)", "centre": "attractive", "energy_released_eV": {"HSE06": 4.4, "DD-r²SCAN": 5.02, "HISS": 5.0, "r²SCAN": 3.87}, "barrier_on_the_curves_eV": {"DD-r²SCAN": "over 2.5", "HISS": "over 2.5"}, "Marcus's_barrier_eV": {"HSE06": 2.02, "DD-r²SCAN": "over 2.5", "HISS": "over 2.5", "r²SCAN": 1.46}, "emitted_light_eV": {"HSE06": 3.11, "DD-r²SCAN": 3.68, "HISS": 3.62, "r²SCAN": 2.6}, "its_width_at_0_K_eV": {"HSE06": 0.6, "DD-r²SCAN": 0.62, "HISS": 0.63, "r²SCAN": 0.59}, "absorbed_light_that_frees_the_carrier_eV": {"HSE06": 5.59, "DD-r²SCAN": 6.26, "HISS": 6.29}, "doubts_on_the_cross_section": "In HSE06 the capture releases over three times its relaxation energy, where one vibration gives far too little, and other routes usually take over. An attractive centre often captures much faster through its hydrogen-like states.", "direct_multiphonon_cross_section_at_300_K_cm²": {"HSE06": "under 1e-24", "DD-r²SCAN": "under 1e-24", "HISS": "under 1e-24", "r²SCAN": "under 1e-24"}, "in_HSE06": {"coupling_eV_per_u½Å": 0.01, "coupling_taken_at": "Ga_Al–O_N(0)", "Sommerfeld_factor_at_300_K": 16.0}}, "agreement_between_methods": {"the_level_lies": {"in the gap's upper half": "HSE06, DD-r²SCAN, HISS and r²SCAN"}, "the_lower_barrier_on_the_curves_is": {"the electron's": "HSE06, DD-r²SCAN, HISS and r²SCAN"}, "the_electron's_capture_is": {"inverted": "HSE06, DD-r²SCAN and HISS", "not inverted": "r²SCAN"}, "the_hole's_capture_is": {"inverted": "HSE06, DD-r²SCAN, HISS and r²SCAN"}, "range_of_λ_among_the_hybrids_as_percent_of_its_mean": 8}, "atoms_in_HSE06": {"orbital_that_takes_the_carrier": "By Löwdin's projections at x = 0.5 and one k-point, which can make like atoms differ, it has 40% on Ga1 (mostly p), 11% on O1 (mostly p) and 9% on N3 (mostly p), and 3% on the half of the atoms that is furthest from the defect.", "columns": "atom | place at x = 0, in Å from the defect's middle | move to x = 1, in Å | moments at x = 0 and 1, in μB | Bader charges likewise", "nearest_atoms": ["O1 | 1.01 -0.59 -0.47 | 0.26 -0.16 -0.21 | 0.13 0.00 | -1.78 -1.81", "Ga1 | -1.01 0.59 0.47 | 0.16 -0.08 0.03 | 0.34 0.00 | 1.19 0.63", "Al1 | 0.64 -0.38 -2.23 | 0.02 -0.02 -0.06 | 0.01 0.00 | 2.50 2.50", "Al2 | 0.63 -2.18 0.35 | -0.01 0.07 -0.01 | 0.03 0.00 | 2.50 2.48", "Al3 | 2.18 0.54 0.35 | -0.09 -0.03 0.00 | 0.04 0.00 | 2.49 2.47", "N1 | -1.00 2.43 -0.23 | -0.01 0.00 0.01 | 0.05 0.00 | -2.28 -2.32", "N2 | -2.58 -0.35 -0.23 | 0.01 0.01 0.01 | 0.05 0.00 | -2.28 -2.32", "N3 | -1.03 0.59 2.44 | -0.04 0.03 0.08 | 0.09 0.00 | -2.30 -2.35", "N4 | 3.74 -0.34 -0.22 | 0.01 0.02 0.03 | 0.00 0.00 | -2.48 -2.47", "N5 | 2.17 -3.08 -0.22 | 0.00 -0.03 0.03 | 0.00 0.00 | -2.48 -2.47"]}, "curves_in_HSE06": {"columns": "x | Q in u½Å | the cell's energy in eV above its own minimum, of Ga_Al–O_N(0) | of Ga_Al–O_N(-1). Brackets mark a point that the curve leaves out, as one charge's electrons are changing their state there or before it, and a dash one that wasn't obtained.", "points": ["-1.91 | -4.61 | 2.664 | –", "-1.21 | -2.93 | 1.307 | (3.183)", "-0.76 | -1.83 | 0.576 | (2.423)", "-0.36 | -0.86 | 0.136 | 1.663", "0.00 | 0.00 | 0.000 | 0.984", "0.25 | 0.60 | 0.068 | 0.578", "0.50 | 1.21 | 0.274 | 0.266", "0.75 | 1.81 | 0.617 | 0.068", "1.00 | 2.42 | 1.096 | 0.000", "1.36 | 3.29 | 2.024 | 0.150", "1.72 | 4.14 | 3.209 | 0.610", "2.07 | 5.01 | 4.665 | 1.406"]}, "host_crystal": {"primitive_cell_Å": ["3.1071 0.0000 0.0000", "-1.5536 2.6908 0.0000", "0.0000 0.0000 4.9789"], "supercell_matrix": [[-4, 0, 0], [1, -2, 2], [2, 5, 0]], "nearest_image_Å": 12.4, "means_over_directions_in_r²SCAN": {"optical_permittivity": 4.24, "static_permittivity": 8.23, "mean_longitudinal_optical_phonon_meV": 113}, "masses_of_one_band_and_valley_in_HSE06": {"electron": {"density_of_states": 0.3, "harmonic_mean": 0.3}, "hole": {"density_of_states": 1.6, "harmonic_mean": 0.64}}}, "notes_on_the_results": {"notes_with_values_in_HSE06_unless_they_name_another_method": ["Ga_Al–O_N(0) is never the lowest charge (a negative U), by at least 0.15 eV: +1 and -1 are equal at 4.55 eV from the valence band's edge."]}, "run_times": ["HSE06 relaxation and search for lower electronic states in our DFT code, 3 runs (160 atoms): 18 to 23 s each on one H100.", "HSE06 in our DFT code: both charges' relaxations, the points of both curves, and the searches for lower electronic states (160 atoms): 160 s on one H100.", "HSE06 relaxation of the perfect supercell, and band edges in the primitive cell, in our DFT code (160 atoms): 10 s on one H200.", "HSE06 electron–phonon couplings with the band edges in our DFT code (160 atoms): 110 s on one H100.", "DD-r²SCAN in our DFT code: both charges' relaxations, the points of both curves, and the searches for lower electronic states (160 atoms): 145 s on one H100.", "DD-r²SCAN relaxation of the perfect supercell, and band edges in the primitive cell, in our DFT code (160 atoms): 15 s on one H200.", "HISS in our DFT code: both charges' relaxations, the points of both curves, and the searches for lower electronic states (160 atoms): 162 s on one H100.", "HISS relaxation of the perfect supercell, and band edges in the primitive cell, in our DFT code (160 atoms): 26 s on one H200.", "r²SCAN in our DFT code: both charges' relaxations, the points of both curves, and the searches for lower electronic states (160 atoms): 579 s on 32 vCPUs (AMD EPYC 9755).", "r²SCAN relaxation of the perfect supercell, and band edges in the primitive cell, in our DFT code (160 atoms): 20 s on one H200."]}